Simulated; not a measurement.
{"formula": "Co2C", "space_group": "Pnnm", "property": "plasma frequency and Fermi velocity", "method": {"name": "r²SCAN", "program": "The DFT code and BoltzTraP2 26.3.1", "known_error": "In our tests on 28 metals, its plasma frequencies missed the measured ones by 13% in the median and were mostly too high, most of all in the magnets Fe and FeSn, at 1.7 and 2.6 times the measured."}, "notes": ["BoltzTraP2 interpolated the bands from 594 irreducible k-points. The sums over the Fermi surface are at 300 K, without spin–orbit coupling. The plasma frequency is Drude's, unscreened. All electrons are taken to have one mean free path λ, which isn't calculated. Correlations that make electrons heavier are left out.", "These are the figures of the magnetic order that is given, and can change much with that order.", "The remaining notes are on the crystal's structure and ground state.", "r²SCAN puts the magnetic metals Cr, Fe and Co too low in energy beside many of their compounds, so one that has been made can seem unstable, most of all where that element is among its competing phases.", "r²SCAN can give a metal moments that are too large, or that the real one lacks, and can choose the wrong order."], "structure": {"cell": {"a": 4.293, "b": 4.41, "c": 2.855}, "sites": [["Co", "4g", 0.2591, 0.3469, 0], ["C", "2a", 0, 0, 0]], "relaxed_in": "r²SCAN", "starting_structure": "a measured one from the Crystallography Open Database"}, "values": {"plasma_frequency_eV": 2.22, "rms_fermi_velocity_1e5_m_per_s": 1.98, "resistivity_times_mean_free_path_1e-16_ohm_m2": 22.3, "lowest_plasma_frequency_eV": 1.89, "highest_plasma_frequency_eV": 2.52, "resistivity_times_mean_free_path_along_best_axis_1e-16_ohm_m2": 17.0, "resistivity_times_mean_free_path_along_worst_axis_1e-16_ohm_m2": 29.5}, "ground_state": {"method": "r²SCAN", "program": "dft", "energy_above_hull_meV_per_atom": 251, "magnetic_order": "antiferromagnetic"}, "notes_on_the_results": {"notes": ["The plasma frequency is 2.52 eV along b, 2.22 along a and 1.89 along c, with a root mean square of 2.22.", "The resistivity times λ is 17.0 × 10⁻¹⁶ Ω m² along b, 24.0 along a and 29.5 along c, with a harmonic mean of 22.3."]}, "run_times": {"this_property": ["r²SCAN single point with band energies, 3 runs (6 atoms, 1,536 k-points, spin-polarised): from 52 s (bands at 236 k-points) to 89 s (bands at 594 k-points) on 16 vCPUs, summing to 3.3 min.", "BoltzTraP2, band interpolation and Boltzmann transport, 2 runs (6 atoms, 12 bands): 7 s (236 irreducible k-points) and 9 s (594 irreducible k-points) on 4 vCPUs (AMD EPYC).", "Together these used 54 vCPU-minutes."]}}